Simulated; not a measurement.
{"formula": "BaSrHfZrO6", "space_group": "P2_1", "property": "relaxed structure and formation energy", "method": {"name": "r²SCAN", "program": "dft", "known_error": "On oxides and halides in our tests, it missed measured formation enthalpies by 0.07 eV per atom and volumes by 1% on average. Its competing phases and elements may have used any of our builds. Put on one zero, their energies agreed within 0.13 meV per atom in nine of ten, but about one magnetic run in fifty ended in another state."}, "notes": ["A learned potential took the relaxation's first steps, and DFT finished it. No distortion of lower symmetry was looked for, except any that an order of spins or orbitals brings, so the crystal may be unstable against one.", "The values with spin–orbit coupling rest on a further run, with no atom moved. All the others leave it out.", "The hull is built from a list of measured and predicted phases of these elements, in the same method. Most of those were relaxed by a learned potential and then loosely by DFT, which in a few left the potential's cell as it was.", "In our tests the cohesive energies of 22 transition metals missed by 0.4 eV per atom on average, and a compound carries its elements' errors in proportion.", "A label such as O1 counts that element's sites, in the structure's order.", "The relaxed crystal is itself among the listed phases, one from the Materials Project.", "The gap in r²SCAN is typically 20 to 30% too narrow, by our tests."], "structure": {"cell": {"a": 5.881, "b": 5.869, "c": 8.274, "beta": 90.02}, "sites": [["Ba", "2a", 0.2453, 0, 0.0001], ["Sr", "2a", 0.2508, 0.9831, 0.4999], ["Hf", "2a", 0.2495, 0.4947, 0.2545], ["Zr", "2a", 0.2494, 0.4946, 0.7454], ["O", "2a", 0.0105, 0.7582, 0.7702], ["O", "2a", 0.0123, 0.7567, 0.2298], ["O", "2a", 0.186, 0.504, 0.4993], ["O", "2a", 0.293, 0.4949, 0.0012], ["O", "2a", 0.4876, 0.2353, 0.286], ["O", "2a", 0.4898, 0.2335, 0.714]], "relaxed_in": "r²SCAN", "before_relaxation": {"source": "a calculated one from the Materials Project", "space_group": "P2_1", "cell": {"a": 5.918, "b": 5.918, "c": 8.37, "beta": 90.01}, "sites": [["Ba", "2a", 0.2462, 0, 0.0001], ["Sr", "2a", 0.2481, 0.9827, 0.4999], ["Hf", "2a", 0.2497, 0.4928, 0.2547], ["Zr", "2a", 0.2497, 0.4928, 0.7452], ["O", "2a", 0.0172, 0.7639, 0.7639], ["O", "2a", 0.0209, 0.7605, 0.2361], ["O", "2a", 0.1966, 0.5006, 0.4984], ["O", "2a", 0.2839, 0.4913, 0.0022], ["O", "2a", 0.4782, 0.2251, 0.2808], ["O", "2a", 0.4822, 0.2214, 0.7192]]}}, "values": {"formation_energy_eV_per_atom": -3.612, "energy_above_hull_meV_per_atom": 12, "cohesive_energy_eV_per_atom": 6.9, "band_gap_eV": 4.2, "gap_is_direct": false, "least_direct_gap_eV": 4.22, "density_g_per_cm3": 6.87, "volume_Å3_per_atom": 14.28, "magnetic_order": "none", "formation_energy_with_spin_orbit_eV_per_atom": -3.611, "band_gap_with_spin_orbit_eV": 4.17, "least_direct_gap_with_spin_orbit_eV": 4.18, "dimensions_of_bonding": 3, "is_polar": true, "nearest_neighbours_Å": {"Hf–O": 2.06, "Zr–O": 2.07, "Sr–O": 2.57, "Ba–O": 2.72}, "neighbours": {"Ba": "12 O at 2.72 to 3.24 Å [BaO₁₂ cuboctahedron]", "Sr": "11 O at 2.57 to 3.16 Å [1 more O at 3.31 Å]", "Hf": "6 O at 2.06 to 2.11 Å [HfO₆ octahedron]", "Zr": "6 O at 2.07 to 2.13 Å [ZrO₆ octahedron]", "O1 and O2": "1 Hf at 2.07 to 2.09 Å, 1 Zr at 2.09 to 2.10 Å (Hf–O–Zr 167°), 2 Ba at 2.74 to 2.86 Å and 2 Sr at 2.95 to 3.16 Å", "O3": "1 Hf at 2.06 Å, 1 Zr at 2.07 Å (Hf–O–Zr 159°) and 3 Sr (1 at 2.57, 1 at 2.84 and 1 at 3.08 Å)", "O4": "1 Hf at 2.11 Å, 1 Zr at 2.13 Å (Hf–O–Zr 166°) and 4 Ba at 2.72 to 3.17 Å", "O5 and O6": "1 Hf at 2.08 to 2.09 Å, 1 Zr at 2.10 to 2.11 Å (Hf–O–Zr 165°), 2 Sr at 2.69 to 2.76 Å and 2 Ba at 3.09 to 3.24 Å"}, "shortest_distances_of_other_pairs_Å": {"Sr–Hf": 3.51, "Sr–Zr": 3.51, "Ba–Hf": 3.59, "Ba–Zr": 3.59}, "lowest_mixture_of_other_formulas": [{"formula": "BaZrO3", "space_group": "Pm-3m", "share_of_atoms": 0.5, "formation_energy_eV_per_atom": -3.596, "structure_is_from": "the Materials Project"}, {"formula": "SrHfO3", "space_group": "Pnma", "share_of_atoms": 0.5, "formation_energy_eV_per_atom": -3.652, "structure_is_from": "the Materials Project"}], "energy_above_that_mixture_meV_per_atom": 12}, "notes_on_the_results": {"notes": ["Through its 12 O, Ba shares faces with 4 Ba, 2 Sr, 4 Hf and 4 Zr, and corners with 4 Ba and 8 Sr. Through its 11 O, Sr shares faces with 2 Ba, 2 Sr, 3 Hf and 3 Zr, edges with 2 Sr, 1 Hf and 1 Zr, and corners with 8 Ba and 2 Sr. Through its 6 O, Hf shares faces with 4 Ba and 3 Sr, an edge with 1 Sr, and corners with 6 Zr. Through its 6 O, Zr shares faces with 4 Ba and 3 Sr, an edge with 1 Sr, and corners with 6 Hf.", "The formation energy is relative to bcc Ba, fcc Sr (ferromagnetic in r²SCAN, unlike the real metal; the moments lower that metal by about 8 meV per Sr atom), hcp Hf, ω-Zr (lower in r²SCAN than its usual form) and O₂ molecules.", "An estimate puts this formula's other structure higher. It rests on a stored DFT result in the DFT code's r²SCAN+rVV10, shifted by a fit to the scale of the DFT code's r²SCAN. Only the shift depends on a structure that a learned potential relaxed. The nearest is in space group F-43m, and is estimated to lie about 10 meV per atom higher.", "No moments survive from a start with parallel spins.", "The band gap is indirect, from the zone-boundary point k = (0.5, 0.5, 0) to Γ. The least direct gap lies at Γ. Here k is in the reciprocal axes of the conventional cell."]}, "run_times": {"relaxation_and_ground_state": ["The learned potential PET-MAD, first guess at the structure, which DFT may not use (20 atoms): 12 s on 4 vCPUs (AMD EPYC).", "r²SCAN single point, 2 runs (20 atoms): 17 s (24 k-points) and 39 s (36 k-points, spin-polarised) on 4 vCPUs (AMD EPYC).", "r²SCAN relaxation, 2 runs (20 atoms): 24 s (150 k-points, 2 steps) and 26 s (36 k-points, 7 steps) on 16 vCPUs (AMD EPYC).", "r²SCAN single point with band energies, 2 runs (20 atoms, 36 k-points): 16 s (bands at 31 k-points) and 30 s (bands at 96 k-points) on 16 vCPUs (AMD EPYC).", "r²SCAN single point with band energies (20 atoms, 36 k-points, bands at 15 k-points): 29 s on 4 vCPUs (AMD EPYC).", "r²SCAN+SOC single point with band energies (20 atoms, 24 k-points, bands at 13 k-points): 40 s on 16 vCPUs (AMD EPYC).", "Together these used 43 vCPU-minutes."]}}